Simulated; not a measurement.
{"formula": "SrCu4Ga6", "space_group": "P-6m2", "property": "relaxed structure and formation energy", "method": {"name": "r²SCAN", "program": "dft", "known_error": "On alloys and other crystals with few anions or none in our tests, it missed measured formation enthalpies by 0.05 eV per atom and volumes by 1.5% on average. Its competing phases and elements may have used any of our builds. Put on one zero, their energies agreed within 0.13 meV per atom in nine of ten, but about one magnetic run in fifty ended in another state."}, "notes": ["A learned potential took the relaxation's first steps, and DFT finished it. No distortion of lower symmetry was looked for, except any that an order of spins or orbitals brings, so the crystal may be unstable against one.", "The hull is built from a list of measured and predicted phases of these elements, in the same method. Most of those were relaxed by a learned potential and then loosely by DFT, which in a few left the potential's cell as it was.", "In our tests the cohesive energies of 22 transition metals missed by 0.4 eV per atom on average, and a compound carries its elements' errors in proportion.", "The states at the Fermi level are averaged over about 0.1 eV.", "A label such as Cu1 counts that element's sites, in the structure's order.", "The formation energy is relative to fcc Sr (ferromagnetic in r²SCAN, unlike the real metal; the moments lower that metal by about 8 meV per Sr atom), fcc Cu and α-Ga.", "Our list of phases has no other structure of this formula, so none was compared."], "structure": {"cell": {"a": 7.098, "c": 4.08}, "sites": [["Sr", "1a", 0, 0, 0], ["Cu", "1c", "1/3", "2/3", 0], ["Cu", "3k", 0.7878, 0.2122, 0.5], ["Ga", "3j", 0.5362, 0.4638, 0], ["Ga", "3k", 0.2018, 0.7982, 0.5]], "relaxed_in": "r²SCAN", "before_relaxation": {"source": "a calculated one from the Alexandria database", "space_group": "P-6m2", "cell": {"a": 7.243, "c": 4.092}, "sites": [["Sr", "1a", 0, 0, 0], ["Cu", "1c", "1/3", "2/3", 0], ["Cu", "3k", 0.788, 0.212, 0.5], ["Ga", "3j", 0.5349, 0.4651, 0], ["Ga", "3k", 0.2012, 0.7988, 0.5]]}}, "values": {"formation_energy_eV_per_atom": -0.224, "energy_above_hull_meV_per_atom": 58, "cohesive_energy_eV_per_atom": 3.35, "band_gap_eV": 0.0, "states_at_fermi_level_per_eV_per_atom": 0.28, "unenhanced_sommerfeld_coefficient_mJ_per_K2_per_mol_of_atoms": 0.65, "density_g_per_cm3": 7.09, "volume_Å3_per_atom": 16.18, "magnetic_order": "none", "dimensions_of_bonding": 3, "is_polar": false, "nearest_neighbours_Å": {"Cu–Ga": 2.49, "Sr–Ga": 3.21}, "neighbours": {"Sr": "12 Ga (6 at 3.21 and 6 at 3.58 Å) and 6 Cu at 3.31 Å", "Cu1": "9 Ga (3 at 2.49 and 6 at 2.60 Å)", "Cu2": "6 Ga (2 at 2.55 and 4 at 2.56 Å), 2 Cu at 2.58 Å and 2 Sr at 3.31 Å", "Ga1": "5 Cu (1 at 2.49 and 4 at 2.56 Å), 6 Ga (2 at 2.78 and 4 at 2.99 Å) and 2 Sr at 3.58 Å", "Ga2": "4 Cu (2 at 2.55 and 2 at 2.60 Å), 6 Ga (2 at 2.80 and 4 at 2.99 Å) and 2 Sr at 3.21 Å"}, "lowest_mixture_of_other_formulas": [{"formula": "SrGa4", "space_group": "I4/mmm", "share_of_atoms": 0.455, "formation_energy_eV_per_atom": -0.479, "structure_is_from": "the Materials Project"}, {"formula": "Cu9Ga4", "space_group": "P-43m", "share_of_atoms": 0.411, "formation_energy_eV_per_atom": -0.118, "structure_is_from": "the Materials Project"}, {"formula": "Cu10Ga7", "space_group": "C2/m", "share_of_atoms": 0.134, "formation_energy_eV_per_atom": -0.121, "structure_is_by_analogy": true}], "energy_above_that_mixture_meV_per_atom": 58}, "notes_on_the_results": {"notes": ["The relaxed crystal is itself among the listed phases, one from Alexandria.", "No lower state came from starting with parallel spins."]}, "run_times": {"relaxation_and_ground_state": ["The learned potential PET-MAD, first guess at the structure, which DFT may not use (11 atoms): 13 s on 4 vCPUs (AMD EPYC).", "r²SCAN single point, 5 runs (11 atoms): from 13 s (225 k-points, light settings) to 26 s (588 k-points) on 4 vCPUs (AMD EPYC), summing to 1.7 min.", "r²SCAN relaxation (11 atoms, 243 k-points, 5 steps): 31 s on 4 vCPUs (AMD EPYC).", "r²SCAN single point with band energies (11 atoms, 360 k-points, bands at 134 k-points): 19 s on 16 vCPUs (AMD EPYC).", "Together these used 15 vCPU-minutes."]}}